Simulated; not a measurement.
{"formula": "Ag2Mn2Fe(PO4)3", "space_group": "C2", "property": "electric field gradients and quadrupole couplings", "method": {"name": "r²SCAN+U (U = 1.7 eV on Mn and 2.5 eV on Fe)", "program": "dft", "known_error": "In our tests on 74 crystals, none a known magnet or with a U, 83 quadrupole couplings lay typically 10% from the measured ones, but small ones can be far off, and in four salts with nearly degenerate d orbitals Fe's Mössbauer splittings were mostly 1.6 to 3 times too large."}, "notes": ["The gradients are for atoms at rest. Vzz is the tensor's principal value of largest size. A coupling is the size of eQVzz/h, for the isotope's tabulated quadrupole moment Q (Stone, IAEA, INDC(NDS)-0833, 2021). A site's number counts its element's sites in the structure's order.", "The gradients are those of the magnetic state, whose order, uneven filling of the orbitals or slight distortion can give a site a gradient or an asymmetry that the structure's symmetry forbids. Where it makes a site's atoms differ, the largest is given. An NQR line leaves out the hyperfine field of that order, which would split it.", "The remaining notes are on the crystal's structure and ground state.", "In our tests on oxides, the gap in r²SCAN with a U missed measured ones by 0.5 eV on average, and was about as often too wide as too narrow.", "r²SCAN+U can choose the wrong magnetic order, or give one to a crystal that really has none."], "caution": "Some of these results are doubtful; see the notes after them.", "values": {"sites": {"Ag1": {"Vzz_1e21_V_per_m2": -4.31, "asymmetry": 0.35}, "Ag2": {"Vzz_1e21_V_per_m2": -9.97, "asymmetry": 0.6}, "Ag3": {"Vzz_1e21_V_per_m2": 8.97, "asymmetry": 0.45}, "Mn1": {"Vzz_1e21_V_per_m2": -2.18, "asymmetry": 0.43, "Vzz_axis": "at 41° to its shortest bond (to O)", "isotope": "55Mn", "quadrupole_coupling_size_MHz": 17.4, "highest_NQR_line_MHz": 5.04}, "Mn2": {"Vzz_1e21_V_per_m2": 3.81, "asymmetry": 0.83, "Vzz_axis": "at 85° to its shortest bond (to O)", "isotope": "55Mn", "quadrupole_coupling_size_MHz": 30.4, "highest_NQR_line_MHz": 8.27}, "Mn3": {"Vzz_1e21_V_per_m2": -3.31, "asymmetry": 0.34, "Vzz_axis": "at 26° to its shortest bond (to O)", "isotope": "55Mn", "quadrupole_coupling_size_MHz": 26.4, "highest_NQR_line_MHz": 7.76}, "Fe": {"Vzz_1e21_V_per_m2": -4.37, "asymmetry": 0.1}, "P1": {"Vzz_1e21_V_per_m2": -1.52, "asymmetry": 0.85}, "P2": {"Vzz_1e21_V_per_m2": -1.54, "asymmetry": 0.18}, "P3": {"Vzz_1e21_V_per_m2": -1.73, "asymmetry": 0.56}, "P4": {"Vzz_1e21_V_per_m2": -1.63, "asymmetry": 0.69}, "O1": {"Vzz_1e21_V_per_m2": 8.56, "asymmetry": 0.31, "isotope": "17O", "quadrupole_coupling_size_MHz": 5.3, "highest_NQR_line_MHz": 1.56}, "O2": {"Vzz_1e21_V_per_m2": 8.68, "asymmetry": 0.3, "isotope": "17O", "quadrupole_coupling_size_MHz": 5.37, "highest_NQR_line_MHz": 1.58}, "O3": {"Vzz_1e21_V_per_m2": 8.6, "asymmetry": 0.47, "isotope": "17O", "quadrupole_coupling_size_MHz": 5.33, "highest_NQR_line_MHz": 1.54}, "O4": {"Vzz_1e21_V_per_m2": 8.84, "asymmetry": 0.57, "isotope": "17O", "quadrupole_coupling_size_MHz": 5.47, "highest_NQR_line_MHz": 1.56}, "O5": {"Vzz_1e21_V_per_m2": 8.78, "asymmetry": 0.15, "isotope": "17O", "quadrupole_coupling_size_MHz": 5.43, "highest_NQR_line_MHz": 1.62}, "O6": {"Vzz_1e21_V_per_m2": 8.77, "asymmetry": 0.24, "isotope": "17O", "quadrupole_coupling_size_MHz": 5.43, "highest_NQR_line_MHz": 1.61}, "O7": {"Vzz_1e21_V_per_m2": 8.82, "asymmetry": 0.31, "isotope": "17O", "quadrupole_coupling_size_MHz": 5.46, "highest_NQR_line_MHz": 1.61}, "O8": {"Vzz_1e21_V_per_m2": 8.83, "asymmetry": 0.75, "isotope": "17O", "quadrupole_coupling_size_MHz": 5.46, "highest_NQR_line_MHz": 1.51}, "O9": {"Vzz_1e21_V_per_m2": 8.77, "asymmetry": 0.38, "isotope": "17O", "quadrupole_coupling_size_MHz": 5.43, "highest_NQR_line_MHz": 1.59}, "O10": {"Vzz_1e21_V_per_m2": 9.55, "asymmetry": 0.29, "isotope": "17O", "quadrupole_coupling_size_MHz": 5.91, "highest_NQR_line_MHz": 1.74}, "O11": {"Vzz_1e21_V_per_m2": 10.0, "asymmetry": 0.55, "isotope": "17O", "quadrupole_coupling_size_MHz": 6.2, "highest_NQR_line_MHz": 1.77}, "O12": {"Vzz_1e21_V_per_m2": 9.55, "asymmetry": 0.71, "isotope": "17O", "quadrupole_coupling_size_MHz": 5.91, "highest_NQR_line_MHz": 1.64}}}, "structure": {"cell": {"a": 12.152, "b": 12.735, "c": 6.523, "beta": 114.39}, "sites": [["Ag", "2a", 0, 0, 0], ["Ag", "2b", 0, 0.0187, 0.5], ["Ag", "4c", -0.0011, 0.5054, 0.7532], ["Mn", "2a", 0, 0.2718, 0], ["Mn", "2b", 0, 0.7355, 0.5], ["Mn", "4c", 0.2196, 0.1583, 0.888], ["Fe", "4c", 0.2226, 0.846, 0.3822], ["P", "2a", 0, 0.7224, 0], ["P", "2b", 0, 0.2928, 0.5], ["P", "4c", 0.2348, 0.8924, 0.8736], ["P", "4c", 0.237, 0.1133, 0.3803], ["O", "4c", 0.0395, 0.225, 0.713], ["O", "4c", 0.0494, 0.7937, 0.215], ["O", "4c", 0.0957, 0.6512, 0.9798], ["O", "4c", 0.1028, 0.3668, 0.5055], ["O", "4c", 0.1303, 0.6082, 0.581], ["O", "4c", 0.1313, 0.4021, 0.078], ["O", "4c", 0.1555, 0.1597, 0.1476], ["O", "4c", 0.1699, 0.832, 0.646], ["O", "4c", 0.1686, -0.0016, 0.8463], ["O", "4c", 0.187, 0.0005, 0.3851], ["O", "4c", 0.222, 0.8316, 0.0673], ["O", "4c", 0.2256, 0.1835, 0.5641]], "relaxed_in": "r²SCAN+U (U = 1.7 eV on Mn and 2.5 eV on Fe)", "starting_structure": "a calculated one from the Materials Project"}, "ground_state": {"method": "r²SCAN+U", "program": "dft", "energy_above_hull_meV_per_atom": 0, "magnetic_order": "ferrimagnetic"}, "notes_on_the_results": {"notes": ["By Löwdin's projections, Mn1's d orbitals hold 5.19 electrons, and dxy + dx²−y² − (dxz + dyz)/2 − dz² is −0.02, with z along the axis of Vzz; Mn2's d orbitals hold 5.18 electrons, and dxy + dx²−y² − (dxz + dyz)/2 − dz² is +0.02, with z along the axis of Vzz; Mn3's d orbitals hold 5.21 electrons, and dxy + dx²−y² − (dxz + dyz)/2 − dz² is −0.01, with z along the axis of Vzz. These counts move charge from anions to cations, so they compare only between sites with like neighbours, and to about 0.03 electron. A positive imbalance makes Vzz more positive, but uneven p orbitals, which aren't counted, often outweigh it.", "Where the asymmetry is near 1, Vzz's sign and axis say little."]}, "run_times": {"this_property": ["r²SCAN+U single point with electric field gradients (40 atoms, 90 k-points, spin-polarised): 4.8 min on 16 vCPUs (Intel Xeon).", "r²SCAN+U single point (40 atoms, 90 k-points, spin-polarised): 3.6 min on 16 vCPUs (Intel Xeon).", "Together these used 2.2 vCPU-hours."]}}